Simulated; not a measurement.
{"series": "GaN with 4 Ca on cation sites and 4 X on cation sites, in a cell of 48 formula units, as a film at 0% strain", "what_changes": "the element X", "about": "These values are gathered from the members' own records, and the series may have further members that aren't given here. A pair of members is compared in the methods that have both. The methods disagree on it if two put it in opposite orders, each by more than any stated margin, and it's otherwise too close to tell if one is within that margin. Signs are counted likewise. A percentage is null where the mean size is within the margin. Agreement between methods doesn't show that they're right.", "quantities": [{"quantity": "the wurtzite phase's gap, in eV", "methods_and_checks": ["DFT, from structures that the learned potential PET-MAD proposed. Each semilocal functional has its own relaxations, and any other method is a single point on those of r²SCAN+rVV10. A film is a bulk cell, strained from its own composition's stress-free wurtzite phase. The gap counts a defect's level. The nearest checks against measurements follow. The HSE06 gap, against AlScN, AlBN, AlYN and ZnMgO films: 12% off on 13 values (mark 10%); the changes are 39% off; 7 of 8 go the right way. This missed our marks."], "members": [{"member": "Ti", "r²SCAN+rVV10": 2.03, "r²SCAN": 2.04, "PBEsol": 1.72, "LDA": 1.72, "HSE06": 2.98}, {"member": "Zr", "r²SCAN+rVV10": 2.07, "r²SCAN": 2.07, "PBEsol": 1.63, "LDA": 1.82, "HSE06": 2.95}, {"member": "Hf", "r²SCAN+rVV10": 2.06, "r²SCAN": 2.06, "PBEsol": 1.61, "LDA": 1.81, "HSE06": 2.94}, {"member": "Si", "r²SCAN+rVV10": 2.02, "r²SCAN": 2.02, "PBEsol": 1.56, "LDA": 1.78, "HSE06": 2.94}], "agreement": {"margin": 0.03, "all methods": {"on_each_member's_sign": {"agree": 4, "disagree": 0}, "on_each_pair's_order": {"agree": 0, "disagree": 3, "too_close_to_tell": 3}}, "r²SCAN against r²SCAN+rVV10": {"on_each_member's_sign": {"agree": 4, "disagree": 0}, "on_each_pair's_order": {"agree": 2, "disagree": 0, "too_close_to_tell": 4}, "mean_difference": 0.0025, "mean_absolute_difference_as_percent_of_the_mean_size": 0.1, "mean_absolute_difference_in_changes_between_members_as_percent_of_their_mean_size": null}, "PBEsol against r²SCAN+rVV10": {"on_each_member's_sign": {"agree": 4, "disagree": 0}, "on_each_pair's_order": {"agree": 2, "disagree": 1, "too_close_to_tell": 3}, "mean_difference": -0.415, "mean_absolute_difference_as_percent_of_the_mean_size": 20.3, "mean_absolute_difference_in_changes_between_members_as_percent_of_their_mean_size": null}, "LDA against r²SCAN+rVV10": {"on_each_member's_sign": {"agree": 4, "disagree": 0}, "on_each_pair's_order": {"agree": 2, "disagree": 0, "too_close_to_tell": 4}, "mean_difference": -0.262, "mean_absolute_difference_as_percent_of_the_mean_size": 12.8, "mean_absolute_difference_in_changes_between_members_as_percent_of_their_mean_size": null}, "HSE06 against r²SCAN+rVV10": {"on_each_member's_sign": {"agree": 4, "disagree": 0}, "on_each_pair's_order": {"agree": 0, "disagree": 0, "too_close_to_tell": 6}, "mean_difference": 0.908, "mean_absolute_difference_as_percent_of_the_mean_size": 44.4, "mean_absolute_difference_in_changes_between_members_as_percent_of_their_mean_size": null}}}, {"quantity": "the barrier to uniform reversal by the layered hexagonal structure, in meV per formula unit", "methods_and_checks": ["DFT, from structures that the learned potential PET-MAD proposed. Each semilocal functional has its own relaxations, and any other method is a single point on those of r²SCAN+rVV10. A film is a bulk cell, strained from its own composition's stress-free wurtzite phase. A barrier is its top over the starting state, so it leaves out the larger climb from any lower structure on the way. Barriers have no measured values. The nearest checks against measurements follow, for r²SCAN+rVV10. The steepest slope of a uniform reversal's energy against its polarisation, in stress-free cells, against alloy films' coercive fields: 4.0 times as large on 9 values (mark 50%). This missed our marks. In clamped AlScN it's 6 times. Films switch by nuclei and moving walls. That slope's relative changes, against those of coercive fields: the changes are 39% off; 12 of 14 go the right way. This met our marks."], "members": [{"member": "Ti", "r²SCAN+rVV10": 457.4, "r²SCAN": 455.7, "PBEsol": 429.7, "LDA": 447.1, "HSE06": 465.2}, {"member": "Zr", "r²SCAN+rVV10": 435.0, "r²SCAN": 431.5, "PBEsol": 409.8, "LDA": 427.2, "HSE06": 439.2}, {"member": "Hf", "r²SCAN+rVV10": 440.2, "r²SCAN": 437.3, "PBEsol": 415.2, "LDA": 433.1, "HSE06": 446.7}, {"member": "Si", "r²SCAN+rVV10": 547.8, "r²SCAN": 542.0, "PBEsol": 515.6, "LDA": 536.5, "HSE06": 553.9}], "agreement": {"margin": 2.0, "all methods": {"on_each_member's_sign": {"agree": 4, "disagree": 0}, "on_each_pair's_order": {"agree": 6, "disagree": 0}}, "r²SCAN against r²SCAN+rVV10": {"on_each_member's_sign": {"agree": 4, "disagree": 0}, "on_each_pair's_order": {"agree": 6, "disagree": 0}, "mean_difference": -3.47, "mean_absolute_difference_as_percent_of_the_mean_size": 0.7, "mean_absolute_difference_in_changes_between_members_as_percent_of_their_mean_size": 3.6}, "PBEsol against r²SCAN+rVV10": {"on_each_member's_sign": {"agree": 4, "disagree": 0}, "on_each_pair's_order": {"agree": 6, "disagree": 0}, "mean_difference": -27.5, "mean_absolute_difference_as_percent_of_the_mean_size": 5.9, "mean_absolute_difference_in_changes_between_members_as_percent_of_their_mean_size": 6.8}, "LDA against r²SCAN+rVV10": {"on_each_member's_sign": {"agree": 4, "disagree": 0}, "on_each_pair's_order": {"agree": 6, "disagree": 0}, "mean_difference": -9.12, "mean_absolute_difference_as_percent_of_the_mean_size": 1.9, "mean_absolute_difference_in_changes_between_members_as_percent_of_their_mean_size": 4.2}, "HSE06 against r²SCAN+rVV10": {"on_each_member's_sign": {"agree": 4, "disagree": 0}, "on_each_pair's_order": {"agree": 6, "disagree": 0}, "mean_difference": 6.15, "mean_absolute_difference_as_percent_of_the_mean_size": 1.3, "mean_absolute_difference_in_changes_between_members_as_percent_of_their_mean_size": 3.1}}}, {"quantity": "the barrier on the lowest free path found, in meV per formula unit", "methods_and_checks": ["DFT, from structures that the learned potential PET-MAD proposed. Each semilocal functional has its own relaxations, and any other method is a single point on those of r²SCAN+rVV10. A film is a bulk cell, strained from its own composition's stress-free wurtzite phase. A barrier is its top over the starting state, so it leaves out the larger climb from any lower structure on the way. On a free path the rows of atoms needn't reverse in step, so its barrier depends on the cell's size. The main method is r²SCAN+rVV10. The other methods have only the saddle that is highest in the main one. Barriers have no measured values. The nearest checks against measurements follow, for r²SCAN+rVV10. The steepest slope of a uniform reversal's energy against its polarisation, in stress-free cells, against alloy films' coercive fields: 4.0 times as large on 9 values (mark 50%). This missed our marks. In clamped AlScN it's 6 times. Films switch by nuclei and moving walls. That slope's relative changes, against those of coercive fields: the changes are 39% off; 12 of 14 go the right way. This met our marks."], "members": [{"member": "Ti", "r²SCAN+rVV10": 93.9, "r²SCAN": 88.9, "PBEsol": 87.1, "LDA": 93.1, "HSE06": 87.6}, {"member": "Zr", "r²SCAN+rVV10": 93.8, "r²SCAN": 88.6, "PBEsol": 86.8, "LDA": 92.8, "HSE06": 86.4}, {"member": "Hf", "r²SCAN+rVV10": 94.8, "r²SCAN": 89.6, "PBEsol": 87.7, "LDA": 93.8, "HSE06": 87.4}, {"member": "Si", "r²SCAN+rVV10": 99.9, "r²SCAN": 94.8, "PBEsol": 93.5, "LDA": 99.5, "HSE06": 93.5}], "agreement": {"margin": 2.0, "all methods": {"on_each_member's_sign": {"agree": 4, "disagree": 0}, "on_each_pair's_order": {"agree": 3, "disagree": 0, "too_close_to_tell": 3}}, "r²SCAN against r²SCAN+rVV10": {"on_each_member's_sign": {"agree": 4, "disagree": 0}, "on_each_pair's_order": {"agree": 3, "disagree": 0, "too_close_to_tell": 3}, "mean_difference": -5.13, "mean_absolute_difference_as_percent_of_the_mean_size": 5.4, "mean_absolute_difference_in_changes_between_members_as_percent_of_their_mean_size": 3.6}, "PBEsol against r²SCAN+rVV10": {"on_each_member's_sign": {"agree": 4, "disagree": 0}, "on_each_pair's_order": {"agree": 3, "disagree": 0, "too_close_to_tell": 3}, "mean_difference": -6.83, "mean_absolute_difference_as_percent_of_the_mean_size": 7.1, "mean_absolute_difference_in_changes_between_members_as_percent_of_their_mean_size": 12.0}, "LDA against r²SCAN+rVV10": {"on_each_member's_sign": {"agree": 4, "disagree": 0}, "on_each_pair's_order": {"agree": 3, "disagree": 0, "too_close_to_tell": 3}, "mean_difference": -0.8, "mean_absolute_difference_as_percent_of_the_mean_size": 0.8, "mean_absolute_difference_in_changes_between_members_as_percent_of_their_mean_size": 10.4}, "HSE06 against r²SCAN+rVV10": {"on_each_member's_sign": {"agree": 4, "disagree": 0}, "on_each_pair's_order": {"agree": 3, "disagree": 0, "too_close_to_tell": 3}, "mean_difference": -6.88, "mean_absolute_difference_as_percent_of_the_mean_size": 7.2, "mean_absolute_difference_in_changes_between_members_as_percent_of_their_mean_size": 22.4}}}, {"quantity": "the polarisation that reverses by the layered hexagonal structure, in μC/cm²", "methods_and_checks": ["DFT, from structures that the learned potential PET-MAD proposed. Each semilocal functional has its own relaxations, and any other method is a single point on those of r²SCAN+rVV10. A film is a bulk cell, strained from its own composition's stress-free wurtzite phase. The nearest checks against measurements follow, for r²SCAN+rVV10. The polarisation, against the remanent one of AlScN, AlBN, AlYN, AlGdN, GaScN and ZnMgO films: 7% off on 15 values (mark 10%); the changes are 37% off; 6 of 6 go the right way. This met our marks."], "members": [{"member": "Ti", "r²SCAN+rVV10": 127.7, "r²SCAN": 127.2, "PBEsol": 127.4, "LDA": 129.9}, {"member": "Zr", "r²SCAN+rVV10": 123.1, "r²SCAN": 122.7, "PBEsol": 123.0, "LDA": 125.2}, {"member": "Hf", "r²SCAN+rVV10": 123.6, "r²SCAN": 123.2, "PBEsol": 123.4, "LDA": 125.8}, {"member": "Si", "r²SCAN+rVV10": 132.5, "r²SCAN": 131.8, "PBEsol": 132.1, "LDA": 134.7}], "agreement": {"margin": 0.3, "all methods": {"on_each_member's_sign": {"agree": 4, "disagree": 0}, "on_each_pair's_order": {"agree": 6, "disagree": 0}}, "r²SCAN against r²SCAN+rVV10": {"on_each_member's_sign": {"agree": 4, "disagree": 0}, "on_each_pair's_order": {"agree": 6, "disagree": 0}, "mean_difference": -0.5, "mean_absolute_difference_as_percent_of_the_mean_size": 0.4, "mean_absolute_difference_in_changes_between_members_as_percent_of_their_mean_size": 3.1}, "PBEsol against r²SCAN+rVV10": {"on_each_member's_sign": {"agree": 4, "disagree": 0}, "on_each_pair's_order": {"agree": 6, "disagree": 0}, "mean_difference": -0.25, "mean_absolute_difference_as_percent_of_the_mean_size": 0.2, "mean_absolute_difference_in_changes_between_members_as_percent_of_their_mean_size": 3.1}, "LDA against r²SCAN+rVV10": {"on_each_member's_sign": {"agree": 4, "disagree": 0}, "on_each_pair's_order": {"agree": 6, "disagree": 0}, "mean_difference": 2.18, "mean_absolute_difference_as_percent_of_the_mean_size": 1.7, "mean_absolute_difference_in_changes_between_members_as_percent_of_their_mean_size": 0.9}}}]}